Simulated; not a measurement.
{"formula": "ZnMoF5", "space_group": "C2/c", "property": "relaxed structure and formation energy", "method": {"name": "r²SCAN+U (U = 2.7 eV on Mo)", "program": "dft", "known_error": "On oxides and halides with a U in our tests, it missed measured formation enthalpies by 0.03 eV per atom and volumes by 1% on average. Its competing phases and elements may have used any of our builds. Put on one zero, their energies agreed within 0.13 meV per atom in nine of ten, but about one magnetic run in fifty ended in another state."}, "notes": ["The hull is built from a list of measured and predicted phases of these elements, in the same method. Most of those were relaxed by a learned potential and then loosely by DFT, which in a few left the potential's cell as it was.", "The energies of the metals with a U, and of O₂, F₂ and Cl₂, each have a shift that is fitted to measured formation enthalpies.", "In our tests on fluorides of Cr and Co, the method favoured the metal's higher valence by about 0.2 eV per metal atom, which bears on the energy above the hull.", "A label such as F1 counts that element's sites, in the structure's order.", "The formation energy is relative to hcp Zn, Mo's fitted energy and F₂'s fitted energy.", "The gap in r²SCAN+U may be too narrow, but a U on Mo or W can also open a gap in a crystal that is really a metal.", "r²SCAN+U can choose the wrong magnetic order, or give one to a crystal that really has none."], "caution": "Some of these results are doubtful; see the notes after them.", "values": {"formation_energy_eV_per_atom": -2.65, "energy_above_hull_meV_per_atom": 64, "band_gap_eV": 3.83, "gap_is_direct": true, "least_direct_gap_eV": 3.83, "density_g_per_cm3": 4.44, "volume_Å3_per_atom": 13.69, "magnetic_order": "antiferromagnetic", "kind_of_order_is_decided_in_this_method": false, "net_moment_μB_per_formula_unit": 0.0, "dimensions_of_bonding": 3, "is_polar": false, "nearest_neighbours_Å": {"Zn–F": 1.91, "Mo–F": 2.05}, "neighbours": {"Zn": "7 F (4 at 1.91 to 1.99, 1 at 2.30 and 2 at 2.64 Å) [distorted ZnF₇ pentagonal bipyramid]", "Mo": "6 F (4 at 2.05 and 2 at 2.09 Å) [MoF₆ octahedron, angles 80 to 100°]", "F1": "2 Mo at 2.09 Å (134° apart) and 1 Zn at 2.30 Å", "F2": "2 Zn at 1.99 and 2.64 Å and 1 Mo at 2.05 Å", "F3": "1 Zn at 1.91 Å and 1 Mo at 2.05 Å (Zn–F–Mo 158°)"}, "shortest_distances_of_other_pairs_Å": {"Zn–Mo": 3.66, "Mo–Mo": 3.83, "Zn–Zn": 3.84}, "lowest_mixture_of_other_formulas": [{"formula": "MoF3", "space_group": "R-3c", "share_of_atoms": 0.571, "formation_energy_eV_per_atom": -2.795, "structure_is_from": "the Materials Project"}, {"formula": "ZnF2", "space_group": "P4_2/mnm", "share_of_atoms": 0.429, "formation_energy_eV_per_atom": -2.605, "structure_is_from": "the Materials Project"}], "energy_above_that_mixture_meV_per_atom": 64}, "structure": {"cell": {"a": 8.568, "b": 6.447, "c": 7.668, "beta": 115.16}, "sites": [["Zn", "4e", 0, 0.5156, 0.25], ["Mo", "4a", 0, 0, 0], ["F", "4e", 0, 0.8724, 0.25], ["F", "8f", 0.0311, 0.308, 0.455], ["F", "8f", 0.2424, 0.4383, 0.8503]], "relaxed_in": "r²SCAN+U (U = 2.7 eV on Mo)", "before_relaxation": {"source": "a calculated one from the Alexandria database", "space_group": "C2/c", "cell": {"a": 8.611, "b": 7.089, "c": 8.153, "beta": 117.96}, "sites": [["Zn", "4e", 0, 0.4491, 0.25], ["Mo", "4a", 0, 0, 0], ["F", "4e", 0, 0.9258, 0.25], ["F", "8f", 0.0356, 0.2863, 0.4599], ["F", "8f", 0.2296, 0.4415, 0.8513]]}}, "notes_on_the_results": {"notes": ["DFT reaches this structure both by itself and after a learned potential has taken the relaxation's first steps. No distortion of lower symmetry was looked for, except any that an order of spins or orbitals brings, so the crystal may be unstable against one.", "The lowest orders that were compared lie within 1 meV per magnetic atom of each other, so in this method the crystal would order only below about 10 K, if at all, unless other pairs of spins couple more strongly.", "In a separate calculation of its elastic constants at 0 K, a strain lowered the structure's energy, so it came out mechanically unstable. These values are for it undistorted.", "The crystal's relaxation moved far from the starting structure.", "Through its 7 F, Zn shares edges with 2 Zn and 2 Mo, and corners with 4 Mo. Through its 6 F, Mo shares edges with 2 Zn, and corners with 4 Zn and 2 Mo (Mo–F–Mo 134°).", "Another structure of this formula, one from the Materials Project in space group P2_1/c, lies 3 meV per atom above the crystal, which counts as a tie, and has nearly the same volume.", "The magnetic order is undecided, since the lowest states are too close to rank with confidence.", "The gap depends on the order: in r²SCAN+U and on the same k-points, another state, with a net moment of 3.0 μB per formula unit, has a gap that is 0.32 eV narrower.", "Occupations of the d shells' natural orbitals, out of 1 for each spin, with U = 2.7 eV on Mo: Mo, majority 0.98 × 3, 0.23, 0.21 and minority 0.20, 0.19, 0.10, 0.09, 0.08.", "The band gap is direct, at Γ. The valence bands are as high at a point near k = (0.52, 0.06, −0.37), to within 0.01 eV. Here k is in the reciprocal axes of the conventional cell."]}, "run_times": {"relaxation_and_ground_state": ["The learned potential PET-MAD, first guess at the structure, which DFT may not use (14 atoms): 15 s on 4 vCPUs (AMD EPYC).", "r²SCAN+U single point, 7 runs (14 atoms): from 9 s (63 k-points, light settings) to 19 s (72 k-points, spin-polarised, light settings) on 4 vCPUs (AMD EPYC), summing to 94 s.", "r²SCAN+U single point, 14 runs (spin-polarised): from 7 s (14 atoms, 63 k-points, light settings) to 21 s (14 atoms, 245 k-points) on 16 vCPUs (AMD EPYC), summing to 2.9 min.", "r²SCAN+U relaxation, 3 runs (14 atoms, spin-polarised): from 6 s (36 k-points, 2 steps) to 20 s (63 k-points, 9 steps) on 16 vCPUs (AMD EPYC), summing to 45 s.", "r²SCAN+U single point with band energies, 2 runs (14 atoms, 245 k-points, spin-polarised): 23 s (bands at 42 k-points) and 37 s (bands at 214 k-points) on 16 vCPUs (AMD EPYC).", "Together these used 81 vCPU-minutes."]}}